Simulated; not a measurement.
{"formula": "Nb6Mo5Si", "space_group": "Immm", "property": "optical response and colour of a metal", "method": {"name": "r²SCAN", "program": "dft", "known_error": "In our tests on 21 metals, its reflectance near 633 nm missed the measured one by 4 percentage points in the median, but by 19 to 28 in copper, TiN and AuAl₂, and in an earlier test by 38 in VN."}, "notes": ["The spectrum is that of independent particles, without local fields or spin–orbit coupling. The free electrons' damping isn't calculated, but taken as 0.1 eV. The transitions between bands are smeared by 0.1 eV, and their lifetimes, which would smooth peaks and dips, are left out.", "A reflectance is a flat surface's at normal incidence, and the colour is that of its mirror reflection in daylight. They and ε are means over polarisations. The film is free-standing and has that mean ε, and the sunlight is AM1.5G. The sphere is far smaller than the wavelength, and a value for a range is a mean over photon energy. The dip is the lowest clear local minimum from 390 to 750 nm, and its place is only rough.", "The lowest plasmon is taken as the first energy at which ε₁ rises through zero with an ε₂ under 2, or under 5 if that zero is sharp. The strongest peak of energy loss can lie far higher. Over 8 eV ε₁ often grazes zero, so the plasmon can be many eV wide, and another zero could have counted. Its energy hasn't been tested against measurement."], "structure": {"cell": {"a": 4.527, "b": 6.446, "c": 13.6}, "sites": [["Nb", "4g", 0, 0.2435, 0], ["Nb", "8l", 0, 0.2517, 0.3324], ["Mo", "2b", 0, 0.5, 0.5], ["Mo", "4i", 0, 0, 0.1686], ["Mo", "4j", 0.5, 0, 0.34], ["Si", "2c", 0.5, 0.5, 0]], "relaxed_in": "r²SCAN", "starting_structure": "a calculated one from the Alexandria database"}, "values": {"unscreened_plasma_energy_of_free_electrons_eV": 4.26, "least_unscreened_plasma_energy_over_polarisations_eV": 3.97, "polarisation_of_plasmon_and_onset": "along b", "lowest_plasmon_eV": 15.27, "interband_onset_eV": null, "reflectance_percent": {"450 nm": 57, "550 nm": 61, "633 nm": 62, "650 nm": 62}, "permittivity_at_633_nm": {"ε1": -0.6, "ε2": 33}, "dip_in_reflectance": {"wavelength_nm": 390, "reflectance_percent": 55}, "interband_ε2": {"0.5 eV": 79, "0.75 eV": 77, "1 eV": 55, "1.25 eV": 46, "1.5 eV": 46, "2 eV": 33, "3 eV": 23, "5 eV": 16}, "plasmonic_quality_−ε1/ε2_at_633_nm": 0.02, "colour_CIELAB": {"L*": 82, "a*": 0, "b*": 3, "C*": 3}, "sunlight_absorbed_by_an_opaque_piece_percent": 36, "daylight_through_a_10_nm_film_percent": 14, "width_of_hyperbolic_range_eV": 0.0, "absorption_of_a_small_sphere_in_water_um2_per_um3": {"400 to 700 nm": 9.5, "700 to 1350 nm": 3.1}, "mean_interband_ε2_from_800_to_2500_nm": 59}, "ground_state": {"method": "r²SCAN", "program": "dft", "energy_above_hull_meV_per_atom": 87, "magnetic_order": "none"}, "notes_on_the_results": {"notes": ["The free electrons' plasma energy is 4.26 eV (4.0 along a, 4.7 along b and 4.1 along c). The plasmon is given for light polarised along b, where the crystal conducts best. That polarisation's ε₁ first rises through zero at 0.93 eV, but with an ε₂ of 54 that is too damped to count as a plasmon. The lowest zero that is sharp, or has little loss, is the plasmon at 15.27 eV.", "For light polarised along b, the ε₂ of the transitions between bands is already over 1 at 0.3 eV, the lowest energy that is looked at, so no onset is given. A clear window, in which it stays under 1 just above the plasmon, is looked for only where the plasmon lies under 5 eV.", "At 633 nm, by axis, ε is 2.3 + 35i along a, −2.8 + 33i along b and −1.3 + 32i along c.", "The absorption of a small sphere of it in water has no strong, clear peak between 0.5 and 5 eV, but rises to 29 μm² per μm³ by 5 eV. The sphere's plasmon needs ε₁ near −3.5 and a small ε₂.", "From 2.39 eV to 3.15 eV, ε₁ is negative for one polarisation and positive for another, and that is the widest of several such stretches. But to count as hyperbolic it has to be larger in size than ε₂ in both, and no such range is 0.05 eV wide. Within that stretch it comes nearest at 2.75 eV, where ε is −0.46 + 24i along a, −1.7 + 24i along b and 1.7 + 25i along c."]}, "run_times": {"this_property": ["r²SCAN single point with independent-particle optics (12 atoms, 320 k-points, 160-point k-mesh for the optics, 193 bands, k·p interpolation between the k-points): 3.1 min on 4 vCPUs (Intel Xeon)."]}}